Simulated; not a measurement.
{"formula": "Mn2CoSn3", "space_group": "Cmmm", "property": "relaxed structure and formation energy", "method": {"name": "r²SCAN", "program": "dft", "known_error": "On magnetic metals in our tests, it missed measured formation enthalpies by 0.08 eV per atom and volumes by 2% on average. Its competing phases and elements may have used one too. Put on one zero, their energies agreed within 0.13 meV per atom in nine of ten, but about one magnetic run in fifty ended in another state."}, "notes": ["A learned potential took the relaxation's first steps, and DFT finished it. No distortion of lower symmetry was looked for, except any that an order of spins or orbitals brings, so the crystal may be unstable against one.", "The values with spin–orbit coupling rest on a further run, with no atom moved and the spins started along c. All the others leave it out.", "The hull is built from a list of measured and predicted phases of these elements, in the same method. Most of those were relaxed by a learned potential and then loosely by DFT, which in a few left the potential's cell as it was.", "In our tests the cohesive energies of 22 transition metals missed by 0.4 eV per atom on average, and a compound carries its elements' errors in proportion.", "The states at the Fermi level are averaged over about 0.1 eV.", "A label such as Sn1 counts that element's sites, in the structure's order.", "Our list of phases has no other structure of this formula, so none was compared.", "r²SCAN puts the magnetic metals Cr, Fe and Co too low in energy beside many of their compounds, so one that has been made can seem unstable, most of all where that element is among its competing phases. In our tests, the formation energies of CoSb, Co₂P, Zr₂Co, HfCo₂, FeGe, FeSi and Cr₃Si lay about 0.1 to 0.2 eV per atom above measured ones, but those of Pt's alloys with Cr or Fe (CrPt₃, FePt, FePt₃ and Fe₃Pt) lay about as far below. r²SCAN puts grey tin, the reference for Sn, about 0.1 eV per atom too far below white tin, the metal (against the real difference in Mehl et al., arXiv:2010.07168). So a metal's formation energy can be about 0.1 eV too high for each Sn atom, as our fit to measured intermetallics also finds, with a wide scatter. That changes its energy above the hull only where elemental Sn is a competing phase.", "r²SCAN can give a metal moments that are too large, or that the real one lacks, and can choose the wrong order.", "r²SCAN's large moments on Mn made several metals' volumes over 5% too large in our tests."], "structure": {"cell": {"a": 5.53, "b": 9.229, "c": 4.528}, "sites": [["Mn", "4e", 0.25, 0.25, 0], ["Co", "2a", 0, 0, 0], ["Sn", "2b", 0.5, 0, 0], ["Sn", "4j", 0, 0.1659, 0.5]], "relaxed_in": "r²SCAN", "before_relaxation": {"source": "a calculated one from the Open Quantum Materials Database", "space_group": "Cmmm", "cell": {"a": 5.33, "b": 9.196, "c": 4.46}, "sites": [["Mn", "4e", 0.25, 0.25, 0], ["Co", "2a", 0, 0, 0], ["Sn", "2b", 0.5, 0, 0], ["Sn", "4j", 0, 0.1669, 0.5]]}}, "values": {"formation_energy_eV_per_atom": -0.036, "energy_above_hull_meV_per_atom": 78, "cohesive_energy_eV_per_atom": 3.53, "band_gap_eV": 0.0, "states_at_fermi_level_per_eV_per_atom": 0.61, "unenhanced_sommerfeld_coefficient_mJ_per_K2_per_mol_of_atoms": 1.43, "density_g_per_cm3": 7.54, "volume_Å3_per_atom": 19.26, "magnetic_order": "ferromagnetic", "kind_of_order_is_decided_in_this_method": true, "net_moment_μB_per_formula_unit": 8.05, "formation_energy_with_spin_orbit_eV_per_atom": -0.035, "band_gap_with_spin_orbit_eV": 0.0, "states_at_fermi_level_with_spin_orbit_per_eV_per_atom": 0.57, "dimensions_of_bonding": 3, "is_polar": false, "nearest_neighbours_Å": {"Mn–Co": 2.69, "Mn–Sn": 2.69, "Co–Sn": 2.73}, "neighbours": {"Mn": "2 Co at 2.69 Å, 6 Sn (2 at 2.69 and 4 at 2.76 Å) and 2 Mn at 2.77 Å", "Co": "4 Mn at 2.69 Å and 6 Sn (4 at 2.73 and 2 at 2.77 Å)", "Sn1": "4 Mn at 2.69 Å and 2 Co at 2.77 Å", "Sn2": "2 Co at 2.73 Å, 4 Mn at 2.76 Å and 3 Sn (1 at 3.06 and 2 at 3.17 Å)"}, "lowest_mixture_of_other_formulas": [{"formula": "Mn2Co", "space_group": "I4/mmm", "share_of_atoms": 0.5, "formation_energy_eV_per_atom": -0.227, "structure_is_from": "our own calculations"}, {"formula": "Sn", "share_of_atoms": 0.5}], "energy_above_that_mixture_meV_per_atom": 78}, "notes_on_the_results": {"notes": ["The formation energy is relative to antiferromagnetic δ-Mn (lower in r²SCAN than its usual form), ferromagnetic fcc Co (lower in r²SCAN than its usual form) and grey Sn.", "The relaxed crystal is itself among the listed phases, one from OQMD."]}, "run_times": {"relaxation_and_ground_state": ["The learned potential PET-OMat, first guess at the structure, which DFT may not use (6 atoms): 8 s on 4 vCPUs (AMD EPYC).", "r²SCAN single point, 12 runs (spin-polarised): from 5 s (6 atoms, 96 k-points) to 1.8 min (24 atoms, 192 k-points) on 4 vCPUs, summing to 5.6 min.", "r²SCAN single point, 2 runs (12 atoms, spin-polarised): 6 s (180 k-points, light settings) and 16 s (384 k-points) on 16 vCPUs (AMD EPYC).", "r²SCAN relaxation, 2 runs (spin-polarised, 6 steps): 26 s (6 atoms, 336 k-points) and 63 s (12 atoms, 180 k-points) on 4 vCPUs (Intel Xeon).", "r²SCAN relaxation (12 atoms, 160 k-points, spin-polarised, 5 steps): 4 s on one H100 GPU.", "r²SCAN relaxation, 2 runs (spin-polarised): 11 s (6 atoms, 336 k-points, 7 steps) and 26 s (24 atoms, 96 k-points, 6 steps) on 16 vCPUs (AMD EPYC).", "r²SCAN single point, 2 runs (spin-polarised, light settings): 78 s (12 atoms, 128 k-points) and 3.1 min (6 atoms, 256 k-points) on 4 vCPUs.", "r²SCAN single point with band energies (6 atoms, 768 k-points, bands at 311 k-points, spin-polarised): 36 s on 4 vCPUs (Intel Xeon 6975P-C).", "r²SCAN single point with density of states (6 atoms, 216 k-points, 1,728-point k-mesh for the density of states, spin-polarised): 94 s on 4 vCPUs (Intel Xeon).", "r²SCAN+SOC single point with density of states (6 atoms, 216 k-points, 1,728-point k-mesh for the density of states): 91 s on 16 vCPUs (Intel Xeon).", "Together these used 95 vCPU-minutes and 4 s of an H100."]}}